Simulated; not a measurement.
{"formula": "KSnPS4", "space_group": "P2_1/c", "property": "point defect", "of": {"defect": "K on Sn's site"}, "method": {"name": "r²SCAN supercell at one k-point, searched from several starting structures in PBEsol, corrected for its size, and set against HSE06's band edges", "program": "VASP 6.6.1, with our DFT code for the band edges and the permittivity, and pydefect 0.10.1 for the correction", "known_error": "This sort of defect wasn't checked systematically, but donors' levels deeper than 0.1 eV were 0.4 eV from measured ones on average, and anion vacancies' 0.6 eV; formation energies were 0.5 eV off for Schottky and Frenkel pairs, nearly all in halides, and a like calculation of neutral oxygen vacancies was 0.8 eV off."}, "notes": ["Charges from +1 to −1 were calculated, in a supercell of 56 atoms whose images lie 11.1 Å apart. There, at one mean-value k-point, away from Γ, VASP relaxed ten defect structures with PBEsol, and then, with r²SCAN, the best at each charge that the defect held. A relaxation stops, often at its first step in the second functional, once it is predicted to gain under 4 meV more in the first or 8 meV in the second, and that gain is counted. One that runs out of steps may have up to 50 meV left. The size correction (after Kumagai and Oba) uses a static permittivity of 7 to 31 by axis.", "The band edges are HSE06's, by our DFT code, 2.6 eV apart. Aligned by the mean electrostatic potential, HSE06's valence-band top lies 0.25 eV below r²SCAN's, and its conduction-band bottom 0.19 eV above r²SCAN's, whose gap is 2.12 eV with the supercell's settings. These values leave out spin–orbit coupling, which narrows the ground state's gap by 0.02 eV. Unless it is said below, a deep level stays put while those edges move, so its depth changes by that edge's shift.", "Only the nearest neighbours are listed, so longer bonds may be left out.", "The remaining notes are on the crystal's structure and ground state.", "The gap in r²SCAN is typically 20 to 30% too narrow, by our tests."], "caution": "Some of these results are doubtful; see the notes after them.", "values": {"stable_charges": null, "transition_levels": null, "formation_energy_with_fermi_level_at_valence_band_top_eV": null, "formation_energy_with_fermi_level_in_mid_gap_eV": null}, "structure": {"cell": {"a": 6.928, "b": 12.227, "c": 11.417, "beta": 128.96}, "sites": [["K", "4e", 0.1074, 0.1049, 0.3716], ["Sn", "4e", 0.299, 0.6285, 0.6148], ["P", "4e", 0.3437, 0.1621, 0.1336], ["S", "4e", 0.1293, 0.2354, 0.6458], ["S", "4e", 0.127, 0.0833, 0.9276], ["S", "4e", 0.3886, 0.75, 0.8494], ["S", "4e", 0.4911, 0.5466, 0.1963]], "relaxed_in": "r²SCAN", "starting_structure": "a measured one from the Crystallography Open Database"}, "ground_state": {"method": "r²SCAN", "program": "our DFT code", "energy_above_hull_meV_per_atom": 0, "magnetic_order": "none"}, "notes_on_the_results": {"notes": ["The defect's levels aren't settled, since at a charge of +1 the whole cell rearranged. Started from the same rearrangement, the perfect supercell gains nothing that matters in PBEsol, so the rearrangement is the defect's own, and reaches too far for this cell.", "The study goes on without counting those runs of the defect, so none of the numbers below is settled. As the Fermi level rises through the gap, the defect's charge goes from 0 to −1. (0/−1) lies 0.79 eV above the valence-band top and 1.77 eV below the conduction-band bottom: its hole traps itself on a single Sn (one with 4 S neighbours). That comes from the closed shell's own orbital, counted from the band edge, which avoids the self-interaction that spreads such a carrier. This level moves with that edge, so HSE06's shift is no part of its depth. In our tests a carrier that spreads this far over its neighbours came out 0.2 to 0.3 eV too deep in a cell of the usual size. A missing state could only deepen the acceptor level.", "At a charge of −1, it has 7 S at 3.12 to 3.41 Å and 2 P at 3.53 to 3.79 Å, where Sn had 6 S at 2.72 to 3.35 Å and 2 P at 3.46 to 3.56 Å, and lies 0.4 Å off the site. At a charge of 0 the defect has the trapped hole. 39% of its orbital is on one Sn, with 43% in all on four S nearby. The Sn's 4 bonds to S, of 2.71 to 2.92 Å, shorten by between 0.07 and 0.20 Å. The Sn moves 0.24 Å relative to those neighbours.", "Formation energy, not settled: −0.28 eV with the Fermi level in mid-gap (0.21 eV at the valence-band top and −1.56 eV at the conduction-band bottom), under the conditions of growth that favour the defect most, with chemical potentials, counted from the elements at 0 K, of −2.75 eV for K and −0.92 eV for Sn, in equilibrium with solid SnS₂ from the Materials Project, solid K₄P₂S₆ from the Materials Project and solid K₂P₂S₆ from the Materials Project. Under the conditions that favour it least, it costs 0.28 eV more. Where the energy is below zero, the defect would form until it had moved the Fermi level.", "At a charge of 0 the defect can capture an electron from the conduction-band bottom, which frees 1.77 eV. Its luminescence isn't settled, since its levels aren't, so these numbers are only for information. The atoms then move, by 5.6 amu^½ Å in mass-weighted distance, and give 0.81 eV to phonons, so the emission peaks at 0.96 eV. Of that relaxation, 0.26 eV is the correction for the cell's size, mostly for the ions' polarisation beyond it. The motion and its forces are only those within the cell. By the forces that set off that motion, the phonons' mean energy is 30 meV, and so the Huang–Rhys factor is 27. That makes the band 0.37 eV wide at half its height in the cold, and 0.51 eV at 300 K. The two states' parabolas cross 0.28 eV up, which is the classical barrier to capture without light. Any error in HSE06's gap passes into these energies.", "At a charge of +1 and −1 at least one starting structure didn't settle, or rearranged the whole cell, and is left out.", "These further numbers aren't settled. Another state at a charge of +1 isn't counted, since the whole cell rearranged. If it is counted, then by r²SCAN's own states, at +1, 0 and −1, without the trapped one, (+1/−1) lies 0.70 eV above the valence-band top.", "The remaining notes are on the crystal's structure and ground state.", "Its volume ends 8% larger than in the measured structure from which it began, which is beyond the usual error."]}, "run_times": {"this_property": ["Our DFT code, r²SCAN single point (28 atoms, 12 k-points): 18 s on 4 vCPUs (Intel Xeon 6975P-C).", "Our DFT code, HSE06 single point with band energies (28 atoms, 12 k-points, bands at 1 k-point): 3.4 min on 32 vCPUs (Intel Xeon).", "Our DFT code, r²SCAN single point with band energies (28 atoms, 45 k-points, bands at 4 k-points): 25 s on 4 vCPUs (AMD EPYC 9R45).", "Our DFT code, r²SCAN DFPT Γ-point phonons, permittivity and Born charges with their ground state (28 atoms, 24 k-points, further k-points of its own for the field's response): 8 s on one H100 GPU.", "Our DFT code, r²SCAN DFPT Γ-point phonons with their ground state (28 atoms, 84 k-points): 4.1 min on 16 vCPUs (AMD EPYC).", "pydefect, finite-size charge corrections, 19 runs: 2 to 4 s each on 4 vCPUs, summing to 49 s.", "Its runs, timed or not, include those on the perfect crystal, and any on an element, but not those behind its hull of competing phases."]}}